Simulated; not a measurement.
{"fragment": "SiH3SiH2", "formula": "Si2H5", "covered_by": "I*, 6 in the cell, or 5.4 a nm²", "face": "Mo(321)", "about": "Part of a network of reactions for the thermal atomic layer deposition of Mo on itself. The slab was cut from the crystal at rev-vdW-DF2's lattice (a = 3.149 Å), and is 8.2 Å thick, with its lowest 45% of atoms held. It has narrow (110) terraces, between close-packed steps. In rev-vdW-DF2's tests of this slab with Cl, CO and an adatom, a finer k-mesh than the energies' moved an energy of adsorption by up to 0.02 eV (0.9%), a wider cell (where the site was the same) by 0.010 eV (0.5%), and more held layers by 0.007 eV (0.4%), where the percentages are of those energies' mean size.", "method": "Plane-wave PAW DFT in our DFT code. rev-vdW-DF2 made the structures and vibrations, from starts that learned potentials proposed, and r²SCAN+rVV10, optB88-vdW and RPBE are single points on those structures. optB88-vdW is close kin to rev-vdW-DF2, so their agreement shows little. RPBE has no dispersion, so it binds large fragments too weakly, to the slab and to each other. A star marks what is adsorbed. Energies are electronic, with no zero-point energy unless they say so. PET-MAD ran with D3 dispersion. The slab is Mo66, with its lowest 30 atoms held, in a cell of 1.11 nm² by 25 Å, with a dipole correction. Its k-mesh is 2×2 shifted for structures and 3×3 for energies, which are extrapolated from a Gaussian smearing of 0.2 eV. Each energy had a search for lower electronic states. rev-vdW-DF2's also tested for a magnet, and the other methods have spin only where it found one. In a bond or a structure the slab's atoms are marked (s) and the layer's (l), and z is from the slab's highest atom under the layer alone. Atoms count as bonded within 1.22 times the sum of their covalent radii plus 0.1 Å, and hollows of different stacking aren't told apart. Wavenumbers are with the slab held still, so by the reduced mass the stretch of a bond to one of its atoms is too low, by up to about half where that atom is much the lighter. The layer is held still too, so the stretch of a heavy atom's bond to one of its light atoms can be several times too low. The layer's copies are spectators, and whatever the equation names is added to them. Every structure has that same count, which stay whole on the slab but are arranged anew, and its energy is taken against the layer alone, as its own search arranged it, which needn't be the lowest way. What is added can squeeze the spectators into the rest of a small cell, which can cost more than on a wide face at this coverage. Only a metal atom that is added, bare or in a complex, may bond to spectators, and not if one of its ligands is their like. Any other bond to one counts as another species, and so as another step. Whether such a layer would form, or last at a process's temperature, isn't tested here.", "the_layer_alone_in_rev-vdW-DF2": {"copies_by_their_bonds": {"I to 3 Mo": 3, "I to 2 Mo": 3}}, "known_errors": ["Against 9 binding energies of H, O and small molecules on Ru, Rh and Ir, derived from measurements, the mean absolute error was 0.33 eV (29% of the mean size) in rev-vdW-DF2, 0.49 (43%) in r²SCAN+rVV10, 0.33 (29%) in optB88-vdW and 0.29 (25%) in RPBE. In rev-vdW-DF2, all of them were too strong. RPBE's error is mostly that of NH₃ and two alkanes, which it binds too weakly or not at all. In rev-vdW-DF2, 7 differences between them of over 0.2 eV (0.61 on average) were 25% off, and 100% had the right sign. So rev-vdW-DF2 missed our pass mark (0.2 eV and 25%, with differences under 50% off and 85% right in sign). Trends between faces are barely tested. No measured case had a halogen, a precursor or a large ligand, or was on Mo or a compound.", "That check is of clean faces. Among spectators only two values were checked, water's binding among O on Ru and CO's barrier to burning among O on Rh (with 0.44 of a layer, against the measured 0.5), and the mean absolute error was 0.18 eV (20% of the mean size) in rev-vdW-DF2, 0.33 (37%) in r²SCAN+rVV10, 0.18 (21%) in optB88-vdW and 0.27 (30%) in RPBE. These are too few for a pass.", "A lower arrangement may exist. A fragment that is no step's reactant has seldom had such a start.", "Of 161 random states and tops on covered faces, a search twice as long from another seed found one lower by over 0.1 eV for 29 (18%), by 1.12 eV at most, and only a higher one for 25. It found one for 1 of the 2 that had none.", "In 14 random cases with no spin in the narrower cells, VASP's r²SCAN+rVV10 gave the saddles' heights over their two ends within 0.008 eV of this program's on average (1.0% of their mean size), and 0.04 eV at worst."], "search": "The learned potential PET-MAD relaxed 68 starts, and then 32 changes to the lowest. One more had DFT's state on the clean face, held while the spectators settled. Some were set aside, as it broke up (26 starts); it bonded to a spectator (20 starts). Another learned potential relaxed the lowest again. DFT relaxed 3 of the proposed structures.", "reaction": "2 SiH4(g) → SiH3SiH2* + 1.5 H2(g)", "its_energy_eV": {"covered": {"rev-vdW-DF2": -1.73, "r²SCAN+rVV10": -2.0, "optB88-vdW": -1.26, "RPBE": -0.26, "range": "1.74 eV, 133% of their mean size (0.74 eV without RPBE)", "signs": "agree"}}, "in_rev-vdW-DF2": {"bonded": "Si to 3 Mo (×2); H to 1 Mo (×3)", "bonded_on_the_clean_face": "Si to 3 Mo (×2); H to 1 Mo (×3)", "bonds_to_the_slab_Å": {"Si1–Mo(s)": [2.51, 2.52, 2.59], "H2–Mo(s)": [1.85], "Si4–Mo(s)": [2.54, 2.55, 2.57], "H5–Mo(s)": [1.85], "H6–Mo(s)": [1.83]}, "own_bonds_Å": {"Si1–H2": 1.66, "Si1–H3": 1.5, "Si1–Si4": 2.68, "Si4–H5": 1.73, "Si4–H6": 1.71, "Si4–H7": 1.5}, "bader_charge_e": -0.75, "bader_charges_e": {"Si1": 0.9, "H2": -0.56, "H3": -0.62, "Si4": 1.19, "H5": -0.51, "H6": -0.52, "H7": -0.62}, "work_function_eV": {"the_layer_alone": 4.39, "with_it": 4.4}, "wavenumbers_cm-1": "117 168 214 252 319 337 430 474 494 518 559 603 636 1007 1152 1242 1484 1485 1505 2090 2122", "to_the_nearest_spectators_Å": ["H2–I(l) 2.94", "Si1–I(l) 3.73", "Si4–I(l) 3.76"], "structure_Å": "Si1 0.00 0.00 1.44; H2 -1.17 -0.96 0.76; H3 -0.43 -0.26 2.86; Si4 2.00 -1.79 1.51; H5 0.83 -2.88 0.87; H6 3.68 -1.85 1.79; H7 1.73 -2.25 2.91; Mo(s) -0.88 -0.20 -0.90; Mo(s) 0.08 2.19 0.05; Mo(s) 2.01 0.26 -0.04; Mo(s) 1.08 -2.18 -0.82; Mo(s) 4.05 -1.52 0.03; I(l) -2.10 -3.39 2.15; I(l) -0.41 3.57 2.43; I(l) 4.15 -4.86 1.71"}, "doubts": ["Some of these results are doubtful; see the notes after them."], "notes_on_the_results": {"doubts": ["In rev-vdW-DF2 2 of 3 starts of SiH3SiH2* didn't stay as they were. The lowest of those became SiH3* + SiH2*, 0.48 eV below the given state, which may be short-lived.", "In rev-vdW-DF2 4 of 6 starts of SiH3SiH2* on the clean face didn't stay as they were. The lowest of those became 2 SiH2* + H*, 0.03 eV below the given state, which may be short-lived."]}, "run_times": ["a search for a fragment's layers with the learned potential PET-MAD (78 atoms): 1,413 s on 16 vCPUs (AMD EPYC).", "anneals by molecular dynamics, and relaxations with a learned potential, and not DFT (72 atoms): 88 s on one shared H100.", "relaxations with a learned potential, and not DFT, 2 runs (72 to 79 atoms): 1 to 2 s each on one shared H100.", "rev-vdW-DF2 relaxation of a slab in our DFT code, 7 runs (72 to 79 atoms): 96 to 386 s each on 16 vCPUs (AMD EPYC, Intel Xeon).", "rev-vdW-DF2 single point on a slab in our DFT code, with a search for lower electronic states, 3 runs (72 to 79 atoms): 29 to 723 s each on 16 vCPUs (AMD EPYC, Intel Xeon).", "a search for a fragment's poses with the learned potential PET-MAD (73 atoms): 167 s on 16 vCPUs (Intel Xeon).", "a search for a fragment's poses among spectators with the learned potential PET-MAD (79 atoms): 239 s on 16 vCPUs (Intel Xeon).", "a search for spectators' places around a held fragment with the learned potential PET-MAD (79 atoms): 59 s on 16 vCPUs (AMD EPYC).", "r²SCAN+rVV10 single point on a slab in our DFT code, with a search for lower electronic states, 2 runs (72 to 79 atoms): 238 to 696 s each on 16 vCPUs (AMD EPYC, Intel Xeon).", "optB88-vdW single point on a slab in our DFT code, with a search for lower electronic states, 2 runs (72 to 79 atoms): 57 to 90 s each on 16 vCPUs (AMD EPYC).", "RPBE single point on a slab in our DFT code, with a search for lower electronic states, 2 runs (72 to 79 atoms): 44 to 70 s each on 16 vCPUs (AMD EPYC).", "rev-vdW-DF2 force constants of an adsorbate by finite differences in our DFT code, 2 runs (79 atoms): 854 to 1,271 s each on 16 vCPUs (Intel Xeon)."]}